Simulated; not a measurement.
{"formula": "KTcBrCl6", "space_group": "C2", "property": "band gap", "method": {"name": "HSE06, without phonons or spin–orbit coupling", "program": "dft", "known_error": "In our one test on a magnet of a 4d or 5d metal HSE06's gap was about 2 eV wider than the measured one, and in 44 magnetic insulators of 3d metals it missed by 0.7 eV on average."}, "notes": ["Whether the gap is direct is judged in the zone of the magnetic cell, which is twice as large as the crystal's primitive cell and folds its bands.", "Excitations within a partly filled d shell can absorb light far below this gap.", "The remaining notes are on the crystal's structure and ground state.", "r²SCAN+rVV10 can choose the wrong magnetic order, or give one to a crystal that really has none."], "caution": "The crystal's structure or ground state is in some doubt; see the notes after the results.", "values": {"band_gap_eV": 2.89, "gap_type": "direct", "least_direct_gap_eV": 2.89}, "structure": {"cell": {"a": 7.74, "b": 13.142, "c": 5.919, "beta": 116.23}, "sites": [["K", "2a", 0, 0, 0], ["Tc", "2a", 0, 0.6587, 0], ["Br", "2b", 0, 0.293, 0.5], ["Cl", "4c", 0.1557, 0.7974, 0.3067], ["Cl", "4c", 0.1826, 0.5383, 0.2887], ["Cl", "4c", 0.2326, 0.6787, 0.8559]], "relaxed_in": "r²SCAN+rVV10", "starting_structure": "a calculated one from the Alexandria database"}, "ground_state": {"method": "r²SCAN+rVV10", "program": "dft", "energy_above_hull_meV_per_atom": 72, "band_gap_eV": 1.77, "magnetic_order": "antiferromagnetic"}, "notes_on_the_results": {"notes": ["The remaining notes are on the crystal's structure and ground state.", "Started from a learned potential's guess instead, DFT relaxes the crystal into another form, with space group C2 and 31.49 Å³ per atom, which is 6 meV per atom lower, and which the energy above the hull doesn't count."]}, "run_times": {"this_property": ["HSE06 single point with band energies (18 atoms, 18 k-points, bands at 6 k-points, spin-polarised): 1.8 min on 16 vCPUs (Intel Xeon)."]}}